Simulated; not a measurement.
{"formula": "Zr2GeAs", "space_group": "R-3m", "property": "electric field gradients and quadrupole couplings", "method": {"name": "r²SCAN", "program": "dft", "known_error": "In our tests on 74 crystals, 83 quadrupole couplings of various elements lay typically 10% from the measured ones, and within 25% four times in five, though small ones can be far off."}, "notes": ["The gradients are for atoms at rest. Vzz is the tensor's principal value of largest size. A coupling is the size of eQVzz/h, for the isotope's tabulated quadrupole moment Q (Stone, IAEA, INDC(NDS)-0833, 2021)."], "caution": "Some of these results are doubtful; see the notes after them.", "structure": {"cell": {"a": 3.864, "c": 18.96}, "sites": [["Zr", "6c", 0, 0, 0.2511], ["Ge", "3a", 0, 0, 0], ["As", "3b", 0, 0, 0.5]], "relaxed_in": "r²SCAN", "starting_structure": "a calculated one from the Alexandria database"}, "values": {"sites": {"Zr": {"Vzz_1e21_V_per_m2": 0.0}, "Ge": {"Vzz_1e21_V_per_m2": -0.05, "asymmetry": 0.0, "isotope": "73Ge", "quadrupole_coupling_size_MHz": 0.215, "highest_NQR_line_MHz": 0.036}, "As": {"Vzz_1e21_V_per_m2": -0.24, "asymmetry": 0.0, "Vzz_axis": "along c", "isotope": "75As", "quadrupole_coupling_size_MHz": 1.79, "highest_NQR_line_MHz": 0.897}}}, "ground_state": {"method": "r²SCAN", "program": "dft", "energy_above_hull_meV_per_atom": 22, "magnetic_order": "none"}, "notes_on_the_results": {"notes": ["By Löwdin's projections, As's p orbital along the axis of Vzz holds 1.30 electrons, and the two across it 1.31 each on average. These counts move charge from anions to cations, so they compare only between sites with like neighbours, and to about 0.03 electron. In our tests an imbalance of under 0.2 electron followed the gradient poorly.", "At Zr, Vzz is under 0.005 in size, and is counted as zero.", "At Ge, a coarser mesh of k-points may change the gradient by up to a quarter, or by 0.04 × 10²¹ V/m² where it is small."]}, "run_times": {"this_property": ["r²SCAN single point with electric field gradients (4 atoms, 13,500 k-points): 20 s on 16 vCPUs (AMD EPYC).", "r²SCAN single point with electric field gradients (4 atoms, 5,324 k-points): 33 s on 4 vCPUs (AMD EPYC).", "r²SCAN single point (4 atoms, 2,916 k-points): 21 s on 4 vCPUs (AMD EPYC).", "Together these used 8.9 vCPU-minutes."]}}